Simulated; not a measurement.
{"formula": "Mn3B4", "space_group": "Immm", "property": "relaxed structure and ground state", "method": {"name": "r²SCAN", "program": "dft", "in_general": "The crystal is relaxed with density functional theory in a plane-wave PAW code, using r²SCAN, a meta-GGA functional, with spin. DFT starts from a learned potential's guess (PET-MAD or PET-OMat) where that lies near the starting structure, and from the starting structure too where the guess goes far. A few collinear magnetic orders are tried wherever a moment survives, and the relaxation keeps the starting symmetry unless such an order lowers it. All this is at 0 K, for perfectly ordered crystals, without zero-point energy, spin–orbit coupling, a Hubbard U or long-range dispersion forces.", "caveats": ["In our tests r²SCAN made most magnetic metals' net moments too large, a few by over half. A weak moment can be several times too large, and even a large one may not be real."]}, "notes": ["In our tests r²SCAN made most magnetic metals' net moments too large, a few by over half. A weak moment can be several times too large, and even a large one may not be real."], "values": {"volume_Å3_per_atom": 8.13, "density_g_per_cm3": 6.07, "formation_energy_eV_per_atom": -0.393, "cohesive_energy_eV_per_atom": 5.31, "band_gap_eV": 0.0, "magnetic_order": "ferromagnetic", "net_spin_moment_μB_per_formula_unit": 7.04, "largest_atomic_spin_moment_μB": 2.45}, "structure": {"cell": {"a": 2.943, "b": 3.004, "c": 12.876}, "sites": [["Mn", "2a", 0, 0, 0], ["Mn", "4j", 0.5, 0, 0.1873], ["B", "4i", 0, 0, 0.4334], ["B", "4j", 0.5, 0, 0.3585]], "relaxed_in": "r²SCAN", "starting_structure": "a measured one from the Crystallography Open Database", "before_relaxation": {"space_group": "Immm", "cell": {"a": 2.96, "b": 3.032, "c": 12.86}, "sites": [["Mn", "2a", 0, 0, 0], ["Mn", "4j", 0.5, 0, 0.186], ["B", "4i", 0, 0, 0.443], ["B", "4j", 0.5, 0, 0.371]]}}, "measured": ["Measured at an unlisted temperature: a = 2.960 Å, b = 3.032 Å and c = 12.860 Å (Acta Chemica Scandinavica, 1950; COD 1511484). The relaxed volume is 1.4% smaller. Only the cell is compared, since that entry's coordinates are uncertain."], "notes_on_the_results": {"notes": ["Relaxed Mn₃B₄: space group Immm, 7 atoms in the primitive cell, 8.13 Å³ per atom, 6.07 g/cm³", "Neighbours: Mn1 has 12 B (8 at 2.27 and 4 at 2.36 Å) and 8 Mn (4 at 2.83, 2 at 2.94 and 2 at 3.00 Å). Mn2 has 7 B (2 at 2.16, 4 at 2.18 and 1 at 2.20 Å) and 10 Mn at 2.65 to 3.00 Å. B1 has 3 B (1 at 1.71 and 2 at 1.76 Å) and 6 Mn (2 at 2.16 and 4 at 2.27 Å). B2 has 2 B at 1.76 Å (113° apart) and 7 Mn (4 at 2.18, 1 at 2.20 and 2 at 2.36 Å).", "DFT ends in this structure both from the starting structure and from a learned potential's guess.", "Formation energy: −0.393 eV per atom, from antiferromagnetic δ-Mn (space group Im-3m, lower in r²SCAN than its usual form) and α-rhombohedral B (space group R-3m).", "Cohesive energy: 5.31 eV per atom, from free atoms. The elements' own are Mn 3.23, B 6.19.", "Magnetism: ferromagnetic, with a net moment of 7.04 μB per formula unit (μ₀M = 1.441 T). The moments within atomic spheres, whose radii are about 0.4 of each atom's shortest bond and so grow with it, are Mn1 2.45, Mn2 2.34, B1 −0.04, B2 −0.09 μB.", "This is the lowest state found from 19 collinear starts. On the structure relaxed from parallel spins, rougher runs with fewer k-points give the states these energies in meV per Mn, by the share of pairs that are opposed: parallel, 0; none of Mn2–Mn2 at 2.65 Å and half of Mn1–Mn2 at 2.83 Å, +39; none of Mn2–Mn2 at 2.65 Å and all of Mn1–Mn2 at 2.83 Å, +48; all of Mn2–Mn2 at 2.65 Å and all of Mn1–Mn2 at 2.83 Å, +144. With each relaxed and with the full k-points, the best other state lies 34 meV per Mn higher. The list leaves out further states, from +72 up.", "Band gap (r²SCAN): none, so it is a metal. Its electrons could fill whole bands, but these overlap the next by at least 1.76 eV. The density of states at the Fermi level, averaged over about 0.1 eV, is 0.26 per eV per atom. Its spin polarisation is 15%, in favour of the majority spin."]}, "run_times": {"this_calculation": ["r²SCAN single point, 12 runs: from 4 s (7 atoms, 576 k-points, light settings) to 13 s (14 atoms, 288 k-points, spin-polarised, light settings) on 4 vCPUs (AMD EPYC), summing to 94 s.", "r²SCAN single point, 12 runs (spin-polarised): from 5 s (14 atoms, 288 k-points, light settings) to 24 s (14 atoms, 780 k-points) on 16 vCPUs, summing to 1.8 min.", "r²SCAN relaxation, 6 runs (spin-polarised): from 7 s (7 atoms, 675 k-points, 6 steps) to 18 s (7 atoms, 1,600 k-points, 5 steps) on 16 vCPUs, summing to 70 s.", "r²SCAN relaxation (7 atoms, 243 k-points, spin-polarised, 6 steps): 15 s on 4 vCPUs (AMD EPYC).", "r²SCAN single point (7 atoms, 160 k-points, spin-polarised): 13 s on 4 vCPUs (AMD EPYC).", "r²SCAN single point with band energies (7 atoms, 1,600 k-points, bands at 623 k-points, spin-polarised): 10 s on 16 vCPUs (AMD EPYC).", "Together these used 58 vCPU-minutes."]}}